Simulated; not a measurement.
{"formula": "CaLaIn6", "space_group": "P4/mmm", "property": "optical response and colour of a metal", "method": {"name": "r²SCAN", "program": "dft", "known_error": "In our tests on 21 metals, its reflectance near 633 nm missed the measured one by 4 percentage points in the median, but by 19 to 28 in copper, TiN and AuAl₂, and in an earlier test by 38 in VN."}, "notes": ["The spectrum is that of independent particles, without local fields or spin–orbit coupling. The free electrons' damping isn't calculated, but taken as 0.1 eV. The transitions between bands are smeared by 0.1 eV, and their lifetimes, which would smooth peaks and dips, are left out.", "A reflectance is a flat surface's at normal incidence, and the colour is that of its mirror reflection in daylight. They and ε are means over polarisations. The film is free-standing and has that mean ε, and the sunlight is AM1.5G. The sphere is far smaller than the wavelength, and a value for a range is a mean over photon energy.", "r²SCAN misplaces the f levels of La, so the transitions from or to them are unreliable.", "The lowest plasmon is taken as the first energy at which ε₁ rises through zero with an ε₂ under 2, or under 5 if that zero is sharp. The strongest peak of energy loss can lie far higher. Over 8 eV ε₁ often grazes zero, so the plasmon can be many eV wide, and another zero could have counted. Its energy hasn't been tested against measurement."], "values": {"unscreened_plasma_energy_of_free_electrons_eV": 5.92, "least_unscreened_plasma_energy_over_polarisations_eV": 5.85, "polarisation_of_plasmon_and_onset": "none, as they are those of the mean ε", "lowest_plasmon_eV": 11.66, "interband_onset_eV": null, "reflectance_percent": {"450 nm": 73, "550 nm": 78, "633 nm": 78, "650 nm": 78}, "permittivity_at_633_nm": {"ε1": -23, "ε2": 20}, "interband_ε2": {"0.5 eV": 55, "0.75 eV": 62, "1 eV": 52, "1.25 eV": 50, "1.5 eV": 39, "2 eV": 18, "3 eV": 6.8, "5 eV": 5.5}, "plasmonic_quality_−ε1/ε2_at_633_nm": 1.2, "colour_CIELAB": {"L*": 91, "a*": -2, "b*": 4, "C*": 4}, "sunlight_absorbed_by_an_opaque_piece_percent": 24, "daylight_through_a_10_nm_film_percent": 22, "width_of_hyperbolic_range_eV": 0.0, "absorption_of_a_small_sphere_in_water_um2_per_um3": {"400 to 700 nm": 15, "700 to 1350 nm": 2.6}, "mean_interband_ε2_from_800_to_2500_nm": 52}, "structure": {"cell": {"a": 4.735, "c": 9.415}, "sites": [["Ca", "1a", 0, 0, 0], ["La", "1b", 0, 0, 0.5], ["In", "1c", 0.5, 0.5, 0], ["In", "1d", 0.5, 0.5, 0.5], ["In", "4i", 0, 0.5, 0.2436]], "relaxed_in": "r²SCAN", "starting_structure": "a calculated one from the Alexandria database"}, "ground_state": {"method": "r²SCAN", "program": "dft", "energy_above_hull_meV_per_atom": 30, "magnetic_order": "none"}, "notes_on_the_results": {"notes": ["The free electrons' plasma energy is 5.92 eV (5.9 across c and 6.1 along c). With the transitions between bands, the lowest plasmon lies at 11.66 eV, where the mean ε₁ rises through zero and ε₂, with the free electrons' part, is 0.16.", "The mean ε₂ of the transitions between bands is already over 1 at 0.3 eV, the lowest energy that is looked at, so no onset is given. A clear window, in which it stays under 1 just above the plasmon, is looked for only where the plasmon lies under 5 eV.", "The absorption of a small sphere of it in water has no strong, clear peak between 0.5 and 5 eV, but rises to 97 μm² per μm³ by 5 eV. The sphere's plasmon needs ε₁ near −3.5 and a small ε₂."]}, "run_times": {"this_property": ["r²SCAN single point with independent-particle optics (8 atoms, 294 k-points, 147-point k-mesh for the optics, 128 bands, k·p interpolation between the k-points): 74 s on 4 vCPUs (AMD EPYC)."]}}